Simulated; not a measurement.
{"formula": "BaSr3Mg4", "space_group": "P4/mmm", "property": "plasma frequency and Fermi velocity", "method": {"name": "r²SCAN", "program": "The DFT code and BoltzTraP2 26.3.1", "known_error": "In our tests on 28 metals, its plasma frequencies missed the measured ones by 13% in the median and were mostly too high, most of all in the magnets Fe and FeSn, at 1.7 and 2.6 times the measured."}, "notes": ["BoltzTraP2 interpolated the bands from 198 irreducible k-points. The sums over the Fermi surface are at 300 K, without spin–orbit coupling. The plasma frequency is Drude's, unscreened. All electrons are taken to have one mean free path λ, which isn't calculated. Correlations that make electrons heavier are left out."], "values": {"plasma_frequency_eV": 3.69, "rms_fermi_velocity_1e5_m_per_s": 4.82, "resistivity_times_mean_free_path_1e-16_ohm_m2": 20.0, "lowest_plasma_frequency_eV": 3.09, "highest_plasma_frequency_eV": 3.95, "resistivity_times_mean_free_path_along_best_axis_1e-16_ohm_m2": 17.1, "resistivity_times_mean_free_path_along_worst_axis_1e-16_ohm_m2": 29.7}, "structure": {"cell": {"a": 4.234, "c": 17.018}, "sites": [["Ba", "1a", 0, 0, 0], ["Sr", "1b", 0, 0, 0.5], ["Sr", "2g", 0, 0, 0.2563], ["Mg", "2h", 0.5, 0.5, 0.1364], ["Mg", "2h", 0.5, 0.5, 0.3784]], "relaxed_in": "r²SCAN", "starting_structure": "a calculated one from the Alexandria database"}, "ground_state": {"method": "r²SCAN", "program": "dft", "energy_above_hull_meV_per_atom": 41, "magnetic_order": "none"}, "notes_on_the_results": {"notes": ["The plasma frequency is 3.95 eV in the ab plane and 3.09 along c, with a root mean square of 3.69. On their own k-mesh, these sums have 0.85 states per eV and atom at the Fermi level.", "The resistivity times λ is 17.1 × 10⁻¹⁶ Ω m² in the ab plane and 29.7 along c, with a harmonic mean of 20.0."]}, "run_times": {"this_property": ["r²SCAN single point with band energies (8 atoms, 243 k-points, bands at 40 k-points): 18 s on 4 vCPUs (AMD EPYC).", "r²SCAN single point with band energies, 4 runs (8 atoms, 243 k-points): from 5 s (bands at 84 k-points) to 16 s (bands at 320 k-points) on 16 vCPUs (AMD EPYC), summing to 43 s.", "BoltzTraP2, band interpolation and Boltzmann transport, 3 runs (8 atoms, 8 bands): from 7 s (40 irreducible k-points) to 9 s (198 irreducible k-points) on 4 vCPUs (AMD EPYC), summing to 24 s.", "Together these used 14 vCPU-minutes."]}}